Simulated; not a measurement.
{"formula": "BaGeAs2", "space_group": "I-42d", "property": "lattice thermal conductivity", "of": {"temperature_K": 600}, "method": {"name": "the phonons' Boltzmann equation with three-phonon, four-phonon and isotope scattering, and wave-like tunnelling between branches, on forces from r²SCAN+rVV10", "program": "The DFT code, phono3py 4.13 and FourPhonon 1.3, with our own scripts for the force constants", "known_error": "In our tests near 300 K, some in PBEsol, crystals that were too anharmonic for this method or had imaginary modes came out at 0.3 to 4 times the measured value."}, "notes": ["The crystal is taken as perfectly ordered, and any mixing of its elements on one kind of site, as in a solid solution, would usually lower the conductivity, and greatly if their masses differ widely.", "Wavevectors q are in the reciprocal axes of the conventional cell."], "caution": "Some of these results are doubtful; see the notes after them.", "values": {"conductivity_W_per_m_K": null}, "structure": {"cell": {"a": 7.458, "c": 8.034}, "sites": [["Ba", "4a", 0, 0, 0], ["Ge", "4b", 0, 0, 0.5], ["As", "8d", 0.3405, 0.25, 0.125]], "relaxed_in": "r²SCAN+rVV10", "starting_structure": "a calculated one from the Alexandria database"}, "ground_state": {"method": "r²SCAN+rVV10", "program": "dft", "energy_above_hull_meV_per_atom": 43, "magnetic_order": "none"}, "notes_on_the_results": {"notes": ["The conductivity isn't settled, since at 600 K the calculated widths of its phonons are on average 9.0% of their frequencies, and we trust this perturbation theory only up to 8%. The fitted force constants give no imaginary phonon.", "The solution itself came to 0.46 W/(m K), as a mean over directions. That and the figures below may be far off, and count as no values. In our tests, crystals that were too anharmonic mostly came out at 0.4 to 0.9 times their measured conductivities, but CuI at 4 times. The force constants were fitted to the forces in 140 randomly displaced supercells, with Born charges found by perturbation theory with r²SCAN.", "By direction, the solution came to 0.54 W/(m K) in the plane of a and b, and 0.30 along c.", "The heat capacity is 1.47 MJ/(m³ K). In displacements as large as classical thermal motion's, the cubic forces are 28% of the harmonic ones. The strongest bonds set that figure, which says little of a loosely held atom. Over all the modes, most of which carry little heat, the phonons' widths are on average 9.0% of their frequencies. Four-phonon collisions make 26% of the scattering of those that carry the heat.", "Half of the heat is carried by phonons below 40 cm⁻¹, and nine tenths below 132, in a spectrum that reaches 284 and whose widest gap runs from 236 to 255. Half is carried by free paths of over 2.4 nm, in modes that hold 1.6% of the heat capacity. Half is carried by phonons that are faster than 1.7 km/s, and half by those that live longer than 1.6 ps. These medians follow whichever modes still carry the heat, so more scattering can raise them.", "By frequency, in steps of 20 cm⁻¹ from zero, the shares of the heat are 18, 33, 12, 10, 8, 6, 4, 3 and 1%, with 5% above 180. By branch, counted from the lowest at each wavevector, the first 6 carry 17, 21, 23, 1, 2 and 3%, and the other 18 together 33%.", "These are the 8 modes with the largest shares of the heat on this mesh of 1,458 wavevectors, each with its number of equivalent wavevectors, its frequency, speed and lifetime, and their joint share: branch 3 at q = (1/9, 0, 0), ×4, 21 cm⁻¹, 4.2 km/s, 8.8 ps, 5.4%; branch 3 at q = (1/9, 0, 1/9), ×8, 25 cm⁻¹, 3.8 km/s, 4.0 ps, 3.2%; branch 1 at q = (1/9, 0, 1/9), ×8, 13 cm⁻¹, 1.9 km/s, 12 ps, 2.5%; branch 3 at q = (1/9, 1/9, 1/9), ×8, 33 cm⁻¹, 3.8 km/s, 2.8 ps, 2.1%; branch 2 at q = (1/9, 0, 1/9), ×8, 14 cm⁻¹, 2.1 km/s, 8.5 ps, 2.0%; branch 3 at q = (1/9, 1/9, 0), ×4, 29 cm⁻¹, 4.0 km/s, 3.9 ps, 1.8%; branch 3 at q = (0, 0, 1/9), ×2, 14 cm⁻¹, 3.0 km/s, 12 ps, 1.7%; branch 1 at q = (1/9, 0, 0), ×4, 9 cm⁻¹, 1.7 km/s, 16 ps, 1.7%. The modes nearest Γ also stand for the longer waves that the mesh misses, so their shares, and those of the lowest frequencies, depend on the mesh. The four-phonon rates are sampled at random, so the lifetime and share of a mode that is scattered mostly that way can be far off.", "It would be 26% higher without four-phonon scattering, the same with one isotope of each element, and 1% lower by relaxation times, which treat every collision as resisting the flow. Tunnelling between modes gives 38% of it, or 0.18 W/(m K), which is left out of the shares of the heat above. Our own correction for the longest sound waves, which phono3py's mesh samples poorly, gives 7% of the conductivity. In grains of 100 nm, whose walls scatter every phonon, it is 0.43 W/(m K), or 93% as much. That includes 0.18 W/(m K) of tunnelling, which was calculated again with the walls' scattering added to the modes' widths. Of the heat in those grains, tunnelling aside, half is carried below 43 cm⁻¹ and nine tenths below 134, and the lowest three branches carry 58%. With tunnelling, the conductivity within such a grain is 0.51 W/(m K) along a, 0.51 along b and 0.28 along c. Tunnelling isn't calculated again for the mean values without four-phonon scattering and with one isotope of each element, but is held at 0.18 W/(m K).", "By the fitted force constants, the lowest optical mode at Γ is 62 cm⁻¹, with 67% of its kinetic energy on As and 29% on Ba; and the lowest mode of the waves that double the cell, at the zone-boundary point q = (0, 0, 1), is 14 cm⁻¹, with 62% of its kinetic energy on As and 32% on Ba. Under 40 cm⁻¹ the fit can be off by tens of cm⁻¹, and can hide a weak instability. A mode can be low because its atoms are heavy, so these shares needn't show which atom is held most loosely.", "At 600 K its phonons are strongly damped. Heat then also shifts their frequencies, which is left out, and can change the value by a third or more.", "A separate calculation of its harmonic spectrum, by frozen waves, found no imaginary mode at its own wavevectors.", "The remaining notes are on the crystal's structure and ground state.", "In r²SCAN+rVV10, a gap as narrow as this crystal's is often half the real one, or less."]}, "run_times": {"this_property": ["Drawing of randomly displaced supercells: 1 s on 4 vCPUs (AMD EPYC).", "r²SCAN+rVV10 single point, 144 runs: from 11 s (32 atoms, 16 k-points) to 2.1 min (40 atoms, 72 k-points) on 16 vCPUs, summing to 60 min.", "r²SCAN DFPT permittivity and Born charges with their ground state (8 atoms, 192 k-points, 8×8×8 k-mesh for the density and further k-points of its own for the field's response): 2.6 min on 16 vCPUs (Intel Xeon).", "phono3py and FourPhonon, phonon Boltzmann transport with three-phonon scattering and randomly sampled four-phonon processes, after a fit of force constants to given forces (8 atoms, 1,458 three-phonon q-points): 3.6 min on 16 vCPUs (AMD EPYC).", "Together these used 18 vCPU-hours."]}}